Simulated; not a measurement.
{"formula": "NaTl2InBr4", "space_group": "P2/m", "property": "relaxed structure and formation energy", "method": {"name": "r²SCAN+rVV10", "program": "our DFT code"}, "notes": ["A learned potential took the relaxation's first steps, and DFT finished it. No distortion of lower symmetry was looked for, except any that an order of spins or orbitals brings, so the crystal may be unstable against one.", "The values with spin–orbit coupling rest on a further run, with no atom moved. All the others leave it out. In our tests on six compounds, our DFT code and VASP differed by 0.01 eV per atom on average in the coupling's effect on the formation energy.", "The hull is built from a list of measured and predicted phases of these elements, in the same method. Most of those were relaxed by a learned potential and then loosely by DFT, which in a few left the potential's cell as it was.", "Without spin–orbit coupling, which lowers free atoms of Tl, Pb, Bi and Po, the cohesive energy is too high.", "A label such as Tl1 counts that element's sites, in the structure's order.", "The formation energy is relative to bcc Na, hcp Tl, fcc In and solid Br₂.", "Our list of phases has no other structure of this formula, so none was compared.", "Without spin–orbit coupling, the gap in r²SCAN+rVV10 of a halide of Tl or Pb is typically about 10% too narrow.", "With spin–orbit coupling a gap in r²SCAN+rVV10 is usually too narrow, so it needn't be nearer the real one than the gap without."], "structure": {"cell": {"a": 7.893, "b": 4.485, "c": 7.942, "beta": 108.67}, "sites": [["Na", "1a", 0, 0, 0], ["Tl", "1e", 0.5, 0.5, 0], ["Tl", "1g", 0.5, 0, 0.5], ["In", "1f", 0, 0.5, 0.5], ["Br", "2m", 0.2343, 0, 0.7617], ["Br", "2n", 0.2263, 0.5, 0.2282]], "relaxed_in": "r²SCAN+rVV10", "before_relaxation": {"source": "a calculated one from the Alexandria database", "space_group": "P2/m", "cell": {"a": 8.049, "b": 4.621, "c": 8.062, "beta": 109.11}, "sites": [["Na", "1a", 0, 0, 0], ["Tl", "1e", 0.5, 0.5, 0], ["Tl", "1g", 0.5, 0, 0.5], ["In", "1f", 0, 0.5, 0.5], ["Br", "2m", 0.2347, 0, 0.7608], ["Br", "2n", 0.2285, 0.5, 0.2308]]}}, "values": {"formation_energy_eV_per_atom": -1.059, "energy_above_hull_meV_per_atom": 53, "cohesive_energy_eV_per_atom": 2.86, "band_gap_eV": 1.54, "gap_is_direct": false, "least_direct_gap_eV": 1.6, "density_g_per_cm3": 5.4, "volume_Å3_per_atom": 33.3, "magnetic_order": "none", "formation_energy_with_spin_orbit_eV_per_atom": -1.014, "band_gap_with_spin_orbit_eV": 1.4, "least_direct_gap_with_spin_orbit_eV": 1.46, "dimensions_of_bonding": 3, "is_polar": false, "nearest_neighbours_Å": {"Na–Br": 3.04, "In–Br": 3.21, "Tl–Br": 3.23}, "neighbours": {"Na": "6 Br (2 at 3.04 and 4 at 3.07 Å) [NaBr₆ octahedron, angles 86 to 94°]", "Tl1": "6 Br (2 at 3.23 and 4 at 3.24 Å) [TlBr₆ octahedron, angles 84 to 96°]", "Tl2": "6 Br (4 at 3.37 and 2 at 3.39 Å) [TlBr₆ octahedron, angles 83 to 97°]", "In": "6 Br at 3.21 Å [InBr₆ octahedron, angles 84 to 96°]", "Br1": "1 Na at 3.04 Å, 2 In at 3.21 Å and 3 Tl (2 at 3.24 and 1 at 3.39 Å)", "Br2": "2 Na at 3.07 Å, 1 In at 3.21 Å and 3 Tl (1 at 3.23 and 2 at 3.37 Å)"}, "lowest_mixture_of_other_formulas": [{"formula": "TlBr", "space_group": "Pm-3m", "share_of_atoms": 0.5, "formation_energy_eV_per_atom": -0.954, "structure_is_from": "the Materials Project"}, {"formula": "InBr", "space_group": "Cmcm", "share_of_atoms": 0.25, "formation_energy_eV_per_atom": -0.741, "structure_is_from": "the Materials Project"}, {"formula": "NaBr", "space_group": "Fm-3m", "share_of_atoms": 0.25, "formation_energy_eV_per_atom": -1.8, "structure_is_from": "the Materials Project"}], "energy_above_that_mixture_meV_per_atom": 53}, "notes_on_the_results": {"notes": ["Through its 6 Br, Na shares edges with 2 Na, 6 Tl and 4 In, and corners with 6 Tl. Through its 6 Br, Tl1 shares edges with 4 Na, 6 Tl and 2 In, and corners with 6 In. Through its 6 Br, Tl2 shares edges with 2 Na, 6 Tl and 4 In, and corners with 6 Na. Through its 6 Br, In shares edges with 4 Na, 6 Tl and 2 In, and corners with 6 Tl.", "No moments survive from a start with parallel spins.", "The band gap is indirect, from Γ to the zone-boundary point k = (0.5, 0.5, −0.5). The least direct gap lies at Γ. Here k is in the reciprocal axes of the conventional cell."], "on_the_method": {"known_error": "On compounds with a large volume per atom in our tests, it missed measured formation enthalpies by 0.06 eV per atom and volumes by 1.7% on average. Its competing phases and elements may have used any of our builds. Put on one zero, their energies agreed within 0.13 meV per atom in nine of ten, but about one magnetic run in fifty ended in another state."}}, "run_times": {"relaxation_and_ground_state": ["The learned potential PET-MAD, first guess at the structure, which DFT may not use (8 atoms): 14 s on 4 vCPUs (Intel Xeon).", "Our DFT code, r²SCAN+rVV10 single point, 2 runs (8 atoms, 32 k-points): 9 s (spin-polarised) and 16 s on 4 vCPUs (Intel Xeon).", "Our DFT code, r²SCAN+rVV10 relaxation (8 atoms, 32 k-points, 5 steps): 15 s on 4 vCPUs (Intel Xeon).", "Our DFT code, r²SCAN+rVV10 relaxation (8 atoms, 144 k-points, 4 steps): 9 s on 16 vCPUs (Intel Xeon).", "Our DFT code, r²SCAN+rVV10 single point with band energies (8 atoms, 32 k-points, bands at 94 k-points): 7 s on 16 vCPUs (Intel Xeon).", "Our DFT code, r²SCAN+rVV10 single point with band energies, 2 runs (8 atoms, 32 k-points): 6 s (bands at 9 k-points) and 9 s (bands at 20 k-points) on 4 vCPUs (Intel Xeon).", "Our DFT code, r²SCAN+rVV10+SOC single point with band energies, 2 runs (8 atoms, 32 k-points): 8 s (with a search for the band edges over many further k-points) and 11 s (bands at 12 k-points) on 16 vCPUs (Intel Xeon).", "Together these used 14 vCPU-minutes."]}}